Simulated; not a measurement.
{"formula": "PBr5", "space_group": "Pbcm", "property": "relaxed structure and formation energy", "method": {"name": "r²SCAN+rVV10", "program": "dft", "known_error": "On layered crystals in our tests, it missed measured formation enthalpies by 0.08 eV per atom and volumes by 1.9% on average. Its competing phases and elements may have used any of our builds. Put on one zero, their energies agreed within 0.13 meV per atom in nine of ten, but about one magnetic run in fifty ended in another state."}, "notes": ["The hull is built from a list of measured and predicted phases of these elements, in the same method. Most of those were relaxed by a learned potential and then loosely by DFT, which in a few left the potential's cell as it was.", "A label such as Br1 counts that element's sites, in the structure's order.", "The gap of a halide in r²SCAN+rVV10 is typically 25 to 35% too narrow, by our tests."], "caution": "Some of these results are doubtful; see the notes after them.", "values": {"formation_energy_eV_per_atom": -0.347, "energy_above_hull_meV_per_atom": 0, "cohesive_energy_eV_per_atom": 2.17, "band_gap_eV": 2.16, "gap_is_direct": false, "least_direct_gap_eV": 2.27, "density_g_per_cm3": 3.65, "volume_Å3_per_atom": 32.62, "magnetic_order": "none", "dimensions_of_bonding": 2, "is_polar": false, "nearest_neighbours_Å": {"P–Br": 2.17, "Br–Br": 3.05}, "neighbours": {"P": "4 Br (1 at 2.17, 2 at 2.18 and 1 at 2.19 Å)", "Br1": "1 P at 2.19 Å and 1 Br at 3.05 Å (P–Br–Br 174°)", "Br2": "1 P at 2.17 Å", "Br3": "4 Br (1 at 3.05, 2 at 3.08 and 1 at 3.17 Å)", "Br4": "1 P at 2.18 Å and 1 Br at 3.08 Å (P–Br–Br 171°)"}, "lowest_mixture_of_other_formulas": [{"formula": "PBr7", "space_group": "Pnma", "share_of_atoms": 0.667, "formation_energy_eV_per_atom": -0.269, "structure_is_from": "the Materials Project"}, {"formula": "PBr3", "space_group": "Pnma", "share_of_atoms": 0.333, "formation_energy_eV_per_atom": -0.396, "structure_is_from": "the Materials Project"}], "energy_above_that_mixture_meV_per_atom": -36}, "measured": ["Measured at an unlisted temperature: a = 5.620 Å, b = 16.910 Å and c = 8.290 Å (Recueil des Travaux Chimiques des Pays-Bas et de la Belgique 62, 167, 1943; COD 1528267). Cells that old were often given in kX units, and so may be 0.2% too short. The relaxed volume is 0.6% smaller. In the measured cell, the relaxed fractional coordinates put every atom within 0.20 Å of its measured place. One P atom's 4 nearest Br in the measured crystal lie at a mean of 2.12 Å, and in the relaxed one the same atoms lie at a mean of 2.18 Å. Either the calculation or the measurement may be at fault, since published coordinates are often much less sure than the cell.", "Measured: density 3.6 g/cm³.", "Measured: density 3.46 g/cm³ (orthorhombic, 293 K).", "Measured: formation enthalpy -269.9 kJ/mol (298.15 K).", "Measured: formation enthalpy -64.5 kcal/mol (298 K).", "Measured: formation enthalpy -276 kJ/mol (298 K, relative to white phosphorus).", "Measured: volume 32.83 Å³/atom (diffraction)."], "structure": {"cell": {"a": 5.62, "b": 17.189, "c": 8.105}, "sites": [["P", "4d", 0.0319, 0.1365, 0.25], ["Br", "4d", 0.1656, 0.7464, 0.25], ["Br", "4d", 0.2152, 0.5398, 0.25], ["Br", "4d", 0.3914, 0.9076, 0.25], ["Br", "8e", 0.2595, 0.1289, 0.0324]], "relaxed_in": "r²SCAN+rVV10", "before_relaxation": {"source": "a calculated one from the Open Quantum Materials Database", "space_group": "Pbcm", "cell": {"a": 5.882, "b": 17.438, "c": 8.701}, "sites": [["P", "4d", 0.0378, 0.1362, 0.25], ["Br", "4d", 0.1692, 0.7424, 0.25], ["Br", "4d", 0.1947, 0.5375, 0.25], ["Br", "4d", 0.469, 0.8903, 0.25], ["Br", "8e", 0.2504, 0.1306, 0.0395]]}}, "notes_on_the_results": {"notes": ["DFT reaches this structure both by itself and after a learned potential has taken the relaxation's first steps. No distortion of lower symmetry was looked for, except any that an order of spins or orbitals brings, so the crystal may be unstable against one.", "The crystal's relaxation moved far from the starting structure.", "The strongest bonds, judged by their lengths, form layers, and the shortest contact between those is Br–Br at 3.17 Å.", "The formation energy is relative to black P (measured enthalpies usually start from red P or else from white P, which lies higher) and solid Br₂.", "Learned potentials relaxed some other structures of this formula and put them higher, and DFT didn't calculate them, so one may still be lower.", "No moments survive from a start with parallel spins.", "The band gap is indirect, from Γ to the zone-boundary point k = (0.5, 0, 0). The least direct gap lies at Γ. Here k is in the reciprocal axes of the conventional cell."]}, "run_times": {"relaxation_and_ground_state": ["The learned potential PET-MAD, first guess at the structure, which DFT may not use (24 atoms): 14 s on 4 vCPUs (AMD EPYC).", "r²SCAN+rVV10 single point, 2 runs (24 atoms, 12 k-points, spin-polarised): 12 to 14 s each on 16 vCPUs (Intel Xeon).", "r²SCAN+rVV10 relaxation, 4 runs (24 atoms): from 12 s (8 k-points, 6 steps) to 17 s (12 k-points, 8 steps) on 16 vCPUs (Intel Xeon), summing to 60 s.", "r²SCAN+rVV10 single point with band energies, 3 runs (24 atoms, 12 k-points): from 11 s (bands at 10 k-points) to 18 s (bands at 37 k-points) on 16 vCPUs (Intel Xeon), summing to 43 s.", "Together these used 35 vCPU-minutes."]}}